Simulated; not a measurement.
{"series": "A molecule breaks one of a surface atom's bonds (the etchant: H₂O; the surface: amorphous Si₃N₄ with 4.3 NH₂ and 4.3 NH per nm²; the site: 2; the bond: to *N (a back bond); the atom's end groups: (OH); the atom's bonds to the solid: 3)", "what_changes": "the proton's relay", "about": "These values are gathered from the members' own records, and the series may have further members that aren't given here. A pair of members is compared in the methods that have both. The methods disagree on it if two put it in opposite orders, each by more than any stated margin, and it's otherwise too close to tell if one is within that margin. Signs are counted likewise. A percentage is null where the mean size is within the margin. Agreement between methods doesn't show that they're right.", "quantities": [{"quantity": "the barrier from the lowest earlier minimum on the surface to the saddle, in eV", "methods_and_checks": ["Plane-wave PAW DFT on slabs in VASP 6.6.1, with no zero-point terms. A learned potential proposed the structures, r²SCAN+rVV10 converged them, and any other method is a single point on those. Where 17 saddles from the same search were set against experiments, mostly for small molecules on silicon and metals, r²SCAN+rVV10's energy from the gas was off by 0.38 eV on average (70% of their mean size), and too low in 16. Against seven measured activation energies of eliminations from silanes, halodisilanes and germanes in the gas, r²SCAN+rVV10 with zero-point terms was off by 0.18 eV on average (8%), and missed our mark on the changes between like reactions (0.28 eV off, or about 100% of their mean size). On those molecules ωB97M-V (7%) and CCSD(T) (5%) met our marks. The highest step of one atom's removal didn't predict the measured activation energies of eight whole etches of Si and SiO₂, and missed our mark. Three of those, all by halogens or their atoms, had a stage for which no path to a stable product was found, and the other five were off by 0.8 eV on average (about 80%). These checks, and any counts of repeated searches, are from calculations in our DFT code, another code. The quickest 26 of 28 steps that were searched afresh in both codes had the same sort of outcome, though in one a search found only a part of the path. Their r²SCAN+rVV10 barriers and other energies differed by a mean 0.018 eV (under 2%), and by at most 0.05 eV but for two reaction energies (0.13 and 0.28 eV), whose searches probably found different products. The other 2 weren't compared. RPBE has no dispersion term, so can put a state that dispersion binds, as it does a large adsorbed molecule, far too high. The methods' agreement is therefore also counted without it."], "members": [{"member": "H₂O", "note": "No path was found."}, {"member": "a group of the surface", "note": "Its own record lists a doubt.", "r²SCAN+rVV10": 1.63, "HSE06-D3(BJ)": 1.73, "rev-vdW-DF2": 1.56, "RPBE": 1.7}, {"member": "none", "note": "Its own record lists a doubt.", "r²SCAN+rVV10": 1.55, "HSE06-D3(BJ)": 1.65, "rev-vdW-DF2": 1.54, "RPBE": 1.77}], "agreement": {"margin": 0.03, "all methods but RPBE": {"on_each_member's_sign": {"agree": 2, "disagree": 0}, "on_each_pair's_order": {"agree": 0, "disagree": 0, "too_close_to_tell": 1}}, "all methods": {"on_each_member's_sign": {"agree": 2, "disagree": 0}, "on_each_pair's_order": {"agree": 0, "disagree": 1}}, "HSE06-D3(BJ) against r²SCAN+rVV10": {"on_each_member's_sign": {"agree": 2, "disagree": 0}, "on_each_pair's_order": {"agree": 1, "disagree": 0}, "mean_difference": 0.1, "mean_absolute_difference_as_percent_of_the_mean_size": 6.3, "mean_absolute_difference_in_changes_between_members_as_percent_of_their_mean_size": 0.0}, "rev-vdW-DF2 against r²SCAN+rVV10": {"on_each_member's_sign": {"agree": 2, "disagree": 0}, "on_each_pair's_order": {"agree": 0, "disagree": 0, "too_close_to_tell": 1}, "mean_difference": -0.04, "mean_absolute_difference_as_percent_of_the_mean_size": 2.5, "mean_absolute_difference_in_changes_between_members_as_percent_of_their_mean_size": 75.0}, "RPBE against r²SCAN+rVV10": {"on_each_member's_sign": {"agree": 2, "disagree": 0}, "on_each_pair's_order": {"agree": 0, "disagree": 1}, "mean_difference": 0.145, "mean_absolute_difference_as_percent_of_the_mean_size": 9.1, "mean_absolute_difference_in_changes_between_members_as_percent_of_their_mean_size": 187.5}}}, {"quantity": "the largest rise on the whole way from the reactants to the products, any desorption included, in eV", "methods_and_checks": ["Plane-wave PAW DFT on slabs in VASP 6.6.1, with no zero-point terms. A learned potential proposed the structures, r²SCAN+rVV10 converged them, and any other method is a single point on those. Where 17 saddles from the same search were set against experiments, mostly for small molecules on silicon and metals, r²SCAN+rVV10's energy from the gas was off by 0.38 eV on average (70% of their mean size), and too low in 16. Against seven measured activation energies of eliminations from silanes, halodisilanes and germanes in the gas, r²SCAN+rVV10 with zero-point terms was off by 0.18 eV on average (8%), and missed our mark on the changes between like reactions (0.28 eV off, or about 100% of their mean size). On those molecules ωB97M-V (7%) and CCSD(T) (5%) met our marks. The highest step of one atom's removal didn't predict the measured activation energies of eight whole etches of Si and SiO₂, and missed our mark. Three of those, all by halogens or their atoms, had a stage for which no path to a stable product was found, and the other five were off by 0.8 eV on average (about 80%). These checks, and any counts of repeated searches, are from calculations in our DFT code, another code. The quickest 26 of 28 steps that were searched afresh in both codes had the same sort of outcome, though in one a search found only a part of the path. Their r²SCAN+rVV10 barriers and other energies differed by a mean 0.018 eV (under 2%), and by at most 0.05 eV but for two reaction energies (0.13 and 0.28 eV), whose searches probably found different products. The other 2 weren't compared. RPBE has no dispersion term, so can put a state that dispersion binds, as it does a large adsorbed molecule, far too high. The methods' agreement is therefore also counted without it."], "members": [{"member": "H₂O", "note": "No path was found."}, {"member": "a group of the surface", "note": "Its own record lists a doubt.", "r²SCAN+rVV10": 1.63, "HSE06-D3(BJ)": 1.73, "rev-vdW-DF2": 1.56, "RPBE": 1.7}, {"member": "none", "note": "Its own record lists a doubt.", "r²SCAN+rVV10": 1.55, "HSE06-D3(BJ)": 1.65, "rev-vdW-DF2": 1.54, "RPBE": 1.77}], "agreement": {"margin": 0.03, "all methods but RPBE": {"on_each_member's_sign": {"agree": 2, "disagree": 0}, "on_each_pair's_order": {"agree": 0, "disagree": 0, "too_close_to_tell": 1}}, "all methods": {"on_each_member's_sign": {"agree": 2, "disagree": 0}, "on_each_pair's_order": {"agree": 0, "disagree": 1}}, "HSE06-D3(BJ) against r²SCAN+rVV10": {"on_each_member's_sign": {"agree": 2, "disagree": 0}, "on_each_pair's_order": {"agree": 1, "disagree": 0}, "mean_difference": 0.1, "mean_absolute_difference_as_percent_of_the_mean_size": 6.3, "mean_absolute_difference_in_changes_between_members_as_percent_of_their_mean_size": 0.0}, "rev-vdW-DF2 against r²SCAN+rVV10": {"on_each_member's_sign": {"agree": 2, "disagree": 0}, "on_each_pair's_order": {"agree": 0, "disagree": 0, "too_close_to_tell": 1}, "mean_difference": -0.04, "mean_absolute_difference_as_percent_of_the_mean_size": 2.5, "mean_absolute_difference_in_changes_between_members_as_percent_of_their_mean_size": 75.0}, "RPBE against r²SCAN+rVV10": {"on_each_member's_sign": {"agree": 2, "disagree": 0}, "on_each_pair's_order": {"agree": 0, "disagree": 1}, "mean_difference": 0.145, "mean_absolute_difference_as_percent_of_the_mean_size": 9.1, "mean_absolute_difference_in_changes_between_members_as_percent_of_their_mean_size": 187.5}}}, {"quantity": "the saddle's energy from the gas, in eV", "methods_and_checks": ["Plane-wave PAW DFT on slabs in VASP 6.6.1, with no zero-point terms. A learned potential proposed the structures, r²SCAN+rVV10 converged them, and any other method is a single point on those. Where 17 saddles from the same search were set against experiments, mostly for small molecules on silicon and metals, r²SCAN+rVV10's energy from the gas was off by 0.38 eV on average (70% of their mean size), and too low in 16. Against seven measured activation energies of eliminations from silanes, halodisilanes and germanes in the gas, r²SCAN+rVV10 with zero-point terms was off by 0.18 eV on average (8%), and missed our mark on the changes between like reactions (0.28 eV off, or about 100% of their mean size). On those molecules ωB97M-V (7%) and CCSD(T) (5%) met our marks. The highest step of one atom's removal didn't predict the measured activation energies of eight whole etches of Si and SiO₂, and missed our mark. Three of those, all by halogens or their atoms, had a stage for which no path to a stable product was found, and the other five were off by 0.8 eV on average (about 80%). These checks, and any counts of repeated searches, are from calculations in our DFT code, another code. The quickest 26 of 28 steps that were searched afresh in both codes had the same sort of outcome, though in one a search found only a part of the path. Their r²SCAN+rVV10 barriers and other energies differed by a mean 0.018 eV (under 2%), and by at most 0.05 eV but for two reaction energies (0.13 and 0.28 eV), whose searches probably found different products. The other 2 weren't compared. RPBE has no dispersion term, so can put a state that dispersion binds, as it does a large adsorbed molecule, far too high. The methods' agreement is therefore also counted without it."], "members": [{"member": "H₂O", "note": "No path was found."}, {"member": "a group of the surface", "note": "Its own record lists a doubt.", "r²SCAN+rVV10": 0.92, "HSE06-D3(BJ)": 1.05, "rev-vdW-DF2": 0.91, "RPBE": 1.47}, {"member": "none", "note": "Its own record lists a doubt.", "r²SCAN+rVV10": 0.78, "HSE06-D3(BJ)": 0.91, "rev-vdW-DF2": 0.8, "RPBE": 1.41}], "agreement": {"margin": 0.03, "all methods but RPBE": {"on_each_member's_sign": {"agree": 2, "disagree": 0}, "on_each_pair's_order": {"agree": 1, "disagree": 0}}, "all methods": {"on_each_member's_sign": {"agree": 2, "disagree": 0}, "on_each_pair's_order": {"agree": 1, "disagree": 0}}, "HSE06-D3(BJ) against r²SCAN+rVV10": {"on_each_member's_sign": {"agree": 2, "disagree": 0}, "on_each_pair's_order": {"agree": 1, "disagree": 0}, "mean_difference": 0.13, "mean_absolute_difference_as_percent_of_the_mean_size": 15.3, "mean_absolute_difference_in_changes_between_members_as_percent_of_their_mean_size": 0.0}, "rev-vdW-DF2 against r²SCAN+rVV10": {"on_each_member's_sign": {"agree": 2, "disagree": 0}, "on_each_pair's_order": {"agree": 1, "disagree": 0}, "mean_difference": 0.005, "mean_absolute_difference_as_percent_of_the_mean_size": 1.8, "mean_absolute_difference_in_changes_between_members_as_percent_of_their_mean_size": 21.4}, "RPBE against r²SCAN+rVV10": {"on_each_member's_sign": {"agree": 2, "disagree": 0}, "on_each_pair's_order": {"agree": 1, "disagree": 0}, "mean_difference": 0.59, "mean_absolute_difference_as_percent_of_the_mean_size": 69.4, "mean_absolute_difference_in_changes_between_members_as_percent_of_their_mean_size": 57.1}}}, {"quantity": "the reaction energy, in eV", "methods_and_checks": ["Plane-wave PAW DFT on slabs in VASP 6.6.1, with no zero-point terms. A learned potential proposed the structures, r²SCAN+rVV10 converged them, and any other method is a single point on those. Where 17 saddles from the same search were set against experiments, mostly for small molecules on silicon and metals, r²SCAN+rVV10's energy from the gas was off by 0.38 eV on average (70% of their mean size), and too low in 16. Against seven measured activation energies of eliminations from silanes, halodisilanes and germanes in the gas, r²SCAN+rVV10 with zero-point terms was off by 0.18 eV on average (8%), and missed our mark on the changes between like reactions (0.28 eV off, or about 100% of their mean size). On those molecules ωB97M-V (7%) and CCSD(T) (5%) met our marks. The highest step of one atom's removal didn't predict the measured activation energies of eight whole etches of Si and SiO₂, and missed our mark. Three of those, all by halogens or their atoms, had a stage for which no path to a stable product was found, and the other five were off by 0.8 eV on average (about 80%). These checks, and any counts of repeated searches, are from calculations in our DFT code, another code. The quickest 26 of 28 steps that were searched afresh in both codes had the same sort of outcome, though in one a search found only a part of the path. Their r²SCAN+rVV10 barriers and other energies differed by a mean 0.018 eV (under 2%), and by at most 0.05 eV but for two reaction energies (0.13 and 0.28 eV), whose searches probably found different products. The other 2 weren't compared. RPBE has no dispersion term, so can put a state that dispersion binds, as it does a large adsorbed molecule, far too high. The methods' agreement is therefore also counted without it. A relay comes back unchanged, so it can't change this energy. Any differences here only show which forms of the surface and the product each case's search found."], "members": [{"member": "H₂O", "note": "Its own record lists a doubt.", "r²SCAN+rVV10": -1.88, "HSE06-D3(BJ)": -1.77, "rev-vdW-DF2": -1.57, "RPBE": -1.25}, {"member": "a group of the surface", "note": "Its own record lists a doubt.", "r²SCAN+rVV10": -1.94, "HSE06-D3(BJ)": -1.85, "rev-vdW-DF2": -1.64, "RPBE": -1.32}, {"member": "none", "note": "Its own record lists a doubt.", "r²SCAN+rVV10": -1.94, "HSE06-D3(BJ)": -1.85, "rev-vdW-DF2": -1.63, "RPBE": -1.32}], "agreement": {"margin": 0.03, "all methods but RPBE": {"on_each_member's_sign": {"agree": 3, "disagree": 0}, "on_each_pair's_order": {"agree": 2, "disagree": 0, "too_close_to_tell": 1}}, "all methods": {"on_each_member's_sign": {"agree": 3, "disagree": 0}, "on_each_pair's_order": {"agree": 2, "disagree": 0, "too_close_to_tell": 1}}, "HSE06-D3(BJ) against r²SCAN+rVV10": {"on_each_member's_sign": {"agree": 3, "disagree": 0}, "on_each_pair's_order": {"agree": 2, "disagree": 0, "too_close_to_tell": 1}, "mean_difference": 0.0967, "mean_absolute_difference_as_percent_of_the_mean_size": 5.0, "mean_absolute_difference_in_changes_between_members_as_percent_of_their_mean_size": 33.3}, "rev-vdW-DF2 against r²SCAN+rVV10": {"on_each_member's_sign": {"agree": 3, "disagree": 0}, "on_each_pair's_order": {"agree": 2, "disagree": 0, "too_close_to_tell": 1}, "mean_difference": 0.307, "mean_absolute_difference_as_percent_of_the_mean_size": 16.0, "mean_absolute_difference_in_changes_between_members_as_percent_of_their_mean_size": 16.7}, "RPBE against r²SCAN+rVV10": {"on_each_member's_sign": {"agree": 3, "disagree": 0}, "on_each_pair's_order": {"agree": 2, "disagree": 0, "too_close_to_tell": 1}, "mean_difference": 0.623, "mean_absolute_difference_as_percent_of_the_mean_size": 32.5, "mean_absolute_difference_in_changes_between_members_as_percent_of_their_mean_size": 16.7}}}, {"quantity": "the adsorption energy, in eV", "methods_and_checks": ["Plane-wave PAW DFT on slabs in VASP 6.6.1, with no zero-point terms. A learned potential proposed the structures, r²SCAN+rVV10 converged them, and any other method is a single point on those. Where 17 saddles from the same search were set against experiments, mostly for small molecules on silicon and metals, r²SCAN+rVV10's energy from the gas was off by 0.38 eV on average (70% of their mean size), and too low in 16. Against seven measured activation energies of eliminations from silanes, halodisilanes and germanes in the gas, r²SCAN+rVV10 with zero-point terms was off by 0.18 eV on average (8%), and missed our mark on the changes between like reactions (0.28 eV off, or about 100% of their mean size). On those molecules ωB97M-V (7%) and CCSD(T) (5%) met our marks. The highest step of one atom's removal didn't predict the measured activation energies of eight whole etches of Si and SiO₂, and missed our mark. Three of those, all by halogens or their atoms, had a stage for which no path to a stable product was found, and the other five were off by 0.8 eV on average (about 80%). These checks, and any counts of repeated searches, are from calculations in our DFT code, another code. The quickest 26 of 28 steps that were searched afresh in both codes had the same sort of outcome, though in one a search found only a part of the path. Their r²SCAN+rVV10 barriers and other energies differed by a mean 0.018 eV (under 2%), and by at most 0.05 eV but for two reaction energies (0.13 and 0.28 eV), whose searches probably found different products. The other 2 weren't compared. RPBE has no dispersion term, so can put a state that dispersion binds, as it does a large adsorbed molecule, far too high. The methods' agreement is therefore also counted without it."], "members": [{"member": "a group of the surface", "note": "Its own record lists a doubt.", "r²SCAN+rVV10": -0.71, "HSE06-D3(BJ)": -0.68, "rev-vdW-DF2": -0.66, "RPBE": -0.23}, {"member": "none", "note": "Its own record lists a doubt.", "r²SCAN+rVV10": -0.77, "HSE06-D3(BJ)": -0.74, "rev-vdW-DF2": -0.74, "RPBE": -0.36}], "agreement": {"margin": 0.03, "all methods but RPBE": {"on_each_member's_sign": {"agree": 2, "disagree": 0}, "on_each_pair's_order": {"agree": 1, "disagree": 0}}, "all methods": {"on_each_member's_sign": {"agree": 2, "disagree": 0}, "on_each_pair's_order": {"agree": 1, "disagree": 0}}, "HSE06-D3(BJ) against r²SCAN+rVV10": {"on_each_member's_sign": {"agree": 2, "disagree": 0}, "on_each_pair's_order": {"agree": 1, "disagree": 0}, "mean_difference": 0.03, "mean_absolute_difference_as_percent_of_the_mean_size": 4.1, "mean_absolute_difference_in_changes_between_members_as_percent_of_their_mean_size": 0.0}, "rev-vdW-DF2 against r²SCAN+rVV10": {"on_each_member's_sign": {"agree": 2, "disagree": 0}, "on_each_pair's_order": {"agree": 1, "disagree": 0}, "mean_difference": 0.04, "mean_absolute_difference_as_percent_of_the_mean_size": 5.4, "mean_absolute_difference_in_changes_between_members_as_percent_of_their_mean_size": 33.3}, "RPBE against r²SCAN+rVV10": {"on_each_member's_sign": {"agree": 2, "disagree": 0}, "on_each_pair's_order": {"agree": 1, "disagree": 0}, "mean_difference": 0.445, "mean_absolute_difference_as_percent_of_the_mean_size": 60.1, "mean_absolute_difference_in_changes_between_members_as_percent_of_their_mean_size": 116.7}}}]}